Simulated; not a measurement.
{"step": "Ta(CH3)2Cl2* → Ta(CH3)2Cl* + Cl*", "face": "TaSi₂(10-12)", "about": "Part of a network of reactions for the thermal atomic layer deposition of TaSi2 on itself. The slab was cut from the crystal at rev-vdW-DF2's lattice (a = 4.800, c = 6.586 Å), and is 7.6 Å thick, with its lowest 52% of atoms held and Si outermost. In rev-vdW-DF2 it had the lowest surface energy of 24 endings of 6 low-index faces that aren't polar, each in its smallest cell, at chemical potentials midway between those of the film's equilibria with its two neighbouring solids. In rev-vdW-DF2's tests of this slab with Cl, CO and an adatom, a finer k-mesh than the energies' moved an energy of adsorption by up to 0.009 eV (0.6%), a wider cell (where the site was the same) by 0.01 eV (0.7%), and more held layers by 0.06 eV (3.8%), where the percentages are of those energies' mean size.", "method": "Plane-wave PAW DFT in our DFT code. rev-vdW-DF2 made the structures and vibrations, from starts that learned potentials proposed, and r²SCAN+rVV10, optB88-vdW and RPBE are single points on those structures. optB88-vdW is close kin to rev-vdW-DF2, so their agreement shows little, and RPBE has no dispersion, so it binds large fragments too weakly. A star marks what is adsorbed. Each fragment is alone in its cell on a clean face, where a film that grows is crowded and rough. Energies are electronic, with no zero-point energy unless they say so. The slab is Ta27Si60, with its lowest 45 atoms held, in a cell of 1.53 nm² by 25 Å, with a dipole correction. Its k-mesh is 2×2 shifted for structures and 3×3 shifted for energies, which are extrapolated from a Gaussian smearing of 0.2 eV. Each energy had a search for lower electronic states. rev-vdW-DF2's also tested for a magnet, and the other methods have spin only where it found one. Wavenumbers are with the slab held still, so by the reduced mass the stretch of a bond to one of its atoms is too low, by up to about half where that atom is much the lighter. Reactants and products are each at their lowest found, and apart, from runs that aren't among those timed here. Atoms count as bonded within 1.22 times the sum of their covalent radii plus 0.1 Å, and hollows of different stacking aren't told apart.", "search": "The learned potential PET-MAD began 18 scans and 40 guesses with the bonds half made, and refined the lowest, which it also tried at 24 other places. Another learned potential climbed from 32 copies of the lowest tops. DFT tried 4 of the lowest paths, and a lower one may exist. Moves between sites and conformers are taken to be faster than the step. One calculator jumped between all these structures, which is the likely cause of any warning on its trajectory's energy.", "known_errors": ["Against 15 barriers of small molecules on Ru, Rh, Ir and NiAl, derived from measurements (three are those of functionals that match molecular beams, one of them RPBE), the mean absolute error was 0.41 eV (46% of the mean size) in rev-vdW-DF2, 0.50 (55%) in r²SCAN+rVV10, 0.35 (39%) in optB88-vdW and 0.16 (18%) in RPBE. On average rev-vdW-DF2 put the 7 from the gas 0.56 eV (77%) too low, the 5 splittings on the surface 0.29 eV (31%) too low and the 3 recombinations 0.28 eV (22%) too high. In rev-vdW-DF2, 29 differences between them of over 0.2 eV (0.87 on average) were 58% off, and 86% had the right sign. So rev-vdW-DF2 missed our pass mark (0.2 eV and 25%, with differences under 50% off and 85% right in sign). RPBE met it. Trends between faces are barely tested. No measured case had a halogen, a precursor or a large ligand, or was on Mo or a silicide.", "In all 26 whole reactions that were checked against tabulated enthalpies (of metal halides, carbonyls and RuO₄), all four methods put the way from the gaseous precursor to the film too far uphill, by a mean 1.6 to 1.9 eV a molecule (47% to 57% of the mean size). Their spread doesn't show this error, and how it's shared among the steps is unknown.", "A random 162 steps were searched again on PET-MAD alone, about three times as hard and from another seed. In rev-vdW-DF2 its top was over 0.1 eV lower (about 14% of a typical barrier) in 24, and that much higher in 11. Only 10 of the lower ones were converged saddles that lead to the products, and those were at most 0.5 eV lower.", "As a test of the program alone, VASP made r²SCAN+rVV10 single points on the same structures for 1099 steps of smaller fragments without spin. Its barriers differed from our DFT code's by a mean 0.004 eV (0.6% of their mean size), and by at most 0.03."], "outcome": "The top is a saddle that was converged on DFT's forces, with a negative curvature along its mode. DFT relaxations from its two sides gave the structures before and after it. Those could stop at 0.05 eV/Å, so either may be a shelf and no true minimum.", "top_above_the_reactants_eV": {"r²SCAN+rVV10": 0.58, "RPBE": 0.61}, "reaction_energy_eV": {"rev-vdW-DF2": -0.64, "r²SCAN+rVV10": -0.76, "optB88-vdW": -0.61, "RPBE": -0.68, "range": "0.15 eV, 22% of their mean size (0.15 eV without RPBE)", "signs": "agree"}, "rates": {"about": "By transition-state theory, at kT/h over the highest in free energy of the top and the two sides, with no tunnelling, diffusion or count of equivalent paths. Where two fragments meet, a constant is per site, and is to be multiplied by both coverages. The adsorbate's atoms vibrate harmonically on a rigid slab, with imaginary modes and those under 50 cm⁻¹ raised to that, which understates the entropy of what is loosely bound.", "°C": [200, 300, 400], "forward": {"rev-vdW-DF2_zero_point_change_to_the_top_eV": -0.03, "rev-vdW-DF2_prefactor_over_the_top_at_300_°C_per_s": "2.8e+12", "log10_rate_constant_per_s": {"rev-vdW-DF2": [8.1, 8.9, 9.4], "r²SCAN+rVV10": [6.6, 7.6, 8.3], "optB88-vdW": [8.1, 8.9, 9.4], "RPBE": [6.2, 7.3, 8.1], "range": [1.9, 1.6, 1.3], "range_without_RPBE": [1.5, 1.3, 1.1]}}, "backward": {"rev-vdW-DF2_zero_point_change_to_the_top_eV": 0.0, "rev-vdW-DF2_prefactor_over_the_top_at_300_°C_per_s": "1.7e+12", "log10_rate_constant_per_s": {"rev-vdW-DF2": [0.8, 2.8, 4.2], "r²SCAN+rVV10": [-2.1, 0.4, 2.2], "optB88-vdW": [1.2, 3.1, 4.4], "RPBE": [-1.6, 0.8, 2.5], "range": [3.3, 2.7, 2.2], "range_without_RPBE": [3.3, 2.7, 2.2]}}}, "in_rev-vdW-DF2": {"apart": {"Ta(CH3)2Cl2*": "Ta to 4 Si and 2 Ta; C to 1 Ta; Cl to 1 Ta; Cl to 1 Si", "Ta(CH3)2Cl*": "Ta to 4 Si and 2 Ta; C to 1 Ta; H to 1 Ta; Cl to 1 Ta", "Cl*": "Cl to 1 Si and 1 Ta"}, "along_the_path": {"before": {"eV_against_the_top_on_the_structures_mesh": -0.27, "parting_Ta1–Cl11_Å": 2.52, "bonded": "Ta to 3 Si and 3 Ta; C to 1 Ta; H to 1 Ta; Cl to 1 Ta (×2)"}, "top": {"eV_against_the_top_on_the_structures_mesh": 0.0, "parting_Ta1–Cl11_Å": 3.12, "bonded": "Ta to 3 Si and 3 Ta; C to 1 Ta; H to 1 Ta; Cl to 1 Ta; Cl to 1 Si and 1 Ta"}, "after": {"eV_against_the_top_on_the_structures_mesh": -0.24, "parting_Ta1–Cl11_Å": 3.82, "bonded": "Ta to 3 Si and 3 Ta; C to 1 Ta; H to 1 Ta; Cl to 1 Ta; Cl to 1 Si and 1 Ta"}}, "at_the_top": {"bonds_to_the_slab_Å": {"Ta1–Si(s)": [2.46, 2.48, 2.99], "Ta1–Ta(s)": [3.22, 3.3, 3.34], "C2–Ta(s)": [2.68], "H3–Ta(s)": [2.13], "Cl10–Ta(s)": [2.6], "Cl11–Ta(s)": [2.56], "Cl11–Si(s)": [2.72]}, "own_bonds_Å": {"Ta1–C2": 2.23, "C2–H3": 1.14, "Ta1–C6": 2.19, "Ta1–Cl10": 2.49}, "bader_charge_e": -0.6, "bader_charges_e": {"Ta1": 1.52, "C2": -0.46, "C6": -0.41, "Cl10": -0.61, "Cl11": -0.6}, "work_function_eV": {"clean": 4.94, "with_it": 4.91}, "d_band_centre_of_the_bonded_atoms_when_clean_eV": 0.61, "largest_move_of_a_slab_atom_Å": 0.35, "wavenumbers_cm-1": "129i 72 96 104 108 121 149 170 186 207 226 235 261 309 373 444 486 567 600 648 697 1155 1264 1275 1375 1389 1406 2478 2910 2915 2979 2994 3012", "structure_Å": "Ta1 0.00 0.00 1.10; C2 -1.90 -1.09 1.55; H3 -2.57 -1.76 0.91; H4 -1.57 -1.83 2.30; H5 -2.62 -0.39 2.01; C6 -0.31 0.56 3.20; H7 0.49 1.20 3.58; H8 -1.26 1.10 3.29; H9 -0.37 -0.34 3.84; Cl10 2.34 -0.31 1.88; Cl11 0.95 2.97 1.25; Si(s) 0.32 -0.29 -1.86; Ta(s) -2.02 -1.39 -1.11; Ta(s) 1.19 2.15 -1.16; Ta(s) 2.60 -0.70 -0.68; Si(s) -1.43 1.30 -0.42; Si(s) 0.32 -2.21 0.02; Si(s) 2.10 4.70 -0.51"}}, "doubts": ["Some of these results are doubtful; see the notes after them."], "notes_on_the_results": {"doubts": ["Ta(CH3)2Cl2* moves an atom of the slab by 0.94 Å, so it doesn't simply lie on the face as that was cut.", "Ta(CH3)2Cl* moves distant atoms of the slab by up to 0.92 Å, so its energy may include a change of the face itself."]}, "run_times": ["a search for a fragment's poses with the learned potential PET-MAD (98 atoms): 741 s on 16 vCPUs (AMD EPYC).", "a search for a step's saddles with the learned potential PET-MAD (98 atoms): 459 s on 16 vCPUs (AMD EPYC).", "rev-vdW-DF2 search for a saddle and its ends in our DFT code, with the learned potential PET-MAD choosing the steps, 2 runs (98 atoms): 584 to 1,801 s each on 16 vCPUs (AMD EPYC).", "rev-vdW-DF2 relaxation of a slab in our DFT code (87 atoms): 36 s on 16 vCPUs (AMD EPYC).", "rev-vdW-DF2 single point on a slab in our DFT code, with a search for lower electronic states, 3 runs (87 to 98 atoms): 24 to 367 s each on 16 vCPUs (AMD EPYC).", "r²SCAN+rVV10 single point on a slab in our DFT code, with a search for lower electronic states, 2 runs (87 to 98 atoms): 135 to 533 s each on 16 vCPUs (AMD EPYC, Intel Xeon).", "optB88-vdW single point on a slab in our DFT code, with a search for lower electronic states, 2 runs (87 to 98 atoms): 43 to 109 s each on 16 vCPUs (AMD EPYC).", "RPBE single point on a slab in our DFT code, with a search for lower electronic states, 2 runs (87 to 98 atoms): 48 to 55 s each on 16 vCPUs (AMD EPYC).", "searches for saddles and their ends with a learned potential, and not DFT (98 atoms): 27 s on one shared H100.", "rev-vdW-DF2 force constants of an adsorbate by finite differences in our DFT code, 2 runs (98 atoms): 638 to 715 s each on 16 vCPUs (AMD EPYC)."]}